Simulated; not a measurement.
{"title": "Electromigration barriers: the Lu vacancy on Al3Lu(111)", "crystal": {"formula": "Al3Lu", "structure": "L12", "space group": "Pm-3m (221)", "r²SCAN conventional cell's edges in Å, and its angles": [4.16, 4.16, 4.16, 90.0, 90.0, 90.0]}, "face": "An ideal cut, bare and relaxed, with no search for a reconstruction or segregation. It has Al and Lu outermost. Of the 5 densest lattice planes that were compared, this has the lowest r²SCAN surface energy, as the mean of a cut's two sides.", "method": "Plane-wave PAW DFT, in a periodic slab of 80 atoms, 9.7 Å thick, with its lowest layers held, about 15 Å of vacuum and a dipole correction, at the perfect crystal's lattice at 0 K, with no spin–orbit coupling or zero-point energy. The learned potential PET-MAD proposed the starting structures, and gives none of the values. Structures and vibrations are r²SCAN's, without spin, with 0.25 eV of Gaussian smearing and k-points about 0.18 Å⁻¹ apart. Energies are single points on an interpolated mesh that is twice as fine, extrapolated from 0.15 eV of smearing to none, each with a search for lower electronic and magnetic states at 0.31 Å⁻¹. PBEsol and RPBE take those structures, scaled to their own volumes of the crystal. The smooth cutoff's middle is 360 eV in r²SCAN and 360 eV in the others. In our usual cell, of 60 sites, the defect came too near its own image, so the whole search was repeated in this wider one. The runs below include every cell's, and our tests of size began from the usual cells. The chemical potentials come from a bulk cell of 108 sites.", "lab_check": "This method missed its lab check. The main method differed from 11 measured barriers of a metal's own adatom, on faces of Al, Cu, Ir, Rh and W, by 22% on average (9 too high), and gave no value for 1 more. Our limit for passing is 20%. Vacancies, formation energies and compounds' faces are unchecked.", "our_tests": "In r²SCAN, on pure metals, larger slabs moved 47 defects' easiest barriers on average by 5% of their mean size (0.29 eV at most, and 8 by over 10%), their formation energies by 10% (0.22 eV, and 22), and 39 activation energies by 4% (0.28 eV, and 7). Denser k-points moved barriers and activation energies by under 1% on average, and δD's prefactor by up to twofold. Compounds' faces weren't tested so. A search can miss a lower form or route. ", "about": "As this defect travels it carries 1 Lu atom the other way. A migration barrier is the highest saddle of the lowest route found on which the defect advances without end, over the lowest form that has the same atoms, which needn't lie on that route. How much it carries depends on its number too, so the activation energy adds its formation energy, with atoms taken from or given to the bulk. That is an effective energy at 300 °C, with the chemical potentials that the bulk's single defects set at the exact composition. δD is its number per area in equilibrium, with its vibrations' entropy, times its diffusion coefficient and an atom's volume, on a terrace with no steps or thermal expansion. Neither δD nor the activation energy is given where it forms for under 0.15 eV in this slab, since a face with so cheap a defect wouldn't stay as it was cut. Rates are from classical harmonic transition-state theory, with the forms in equilibrium with each other, and are poor for barriers under about 0.15 eV. All methods use r²SCAN's vibrations of all the free atoms, in which any mode under 0.6 THz counts as that, but for a saddle's unstable one. Diffusion is that of a walk on the listed hops. A hop with no prefactor of its own takes that of r²SCAN's limiting one, and a form with no vibrations of its own takes the entropy of r²SCAN's lowest. The walk's count of parallel paths can be threefold off. The temperatures stand for a working chip, an accelerated test and the hottest step in making its wiring, at zero pressure. The current's force isn't calculated here. Lengths are in Å, volumes in Å³, charges in e and moments in μB. Bader charges are rough, and are left out where the program found their basins unstable. In r²SCAN the Lu vacancy on (111) rests at 0 K as Al vacancy and Al on Lu's site, which is 0.07 eV lower, and its barrier counts from there.", "search": {"about": "The potential tried hops of near atoms of either element into an empty site, and of two in a chain where one alone fell back. The defect had to stay within about 5 Å across, with at most three further misplaced atoms or empty sites, and no deeper than 1.6 Å. It sought no saddle over 7 eV. r²SCAN screened the likely hops by single points, and refined the lowest routes by climbing-image elastic bands.", "on the potential": {"forms": 5, "elastic bands": 18}, "in r²SCAN": {"single points": 5, "relaxations": 5, "elastic bands": 0}}, "supercell": [[-5.883, 10.1897, 0.0], [-11.766, 0.0, 0.0], [0.0, 0.0, 25.0]], "top layers of the clean face, in r²SCAN": {"Al": {"mean Bader charge": -0.35}, "Lu": {"mean Bader charge": 1.25}}, "forms, with energies over each method's lowest": [{"form": 1, "energy, eV": {"r²SCAN": 0.0, "PBEsol": 0.21, "RPBE": 0.0}, "in r²SCAN": {"parts": [{"part": "Al vacancy", "site's depth under the top": 0.0, "neighbours": {"Al": "1 at 1.98, 1 at 3.05, 1 at 3.09, 1 at 3.13, 1 at 3.28, 1 at 3.34, 1 at 3.67", "Lu": "1 at 2.77, 1 at 2.95"}, "neighbours in the perfect cell": {"Al": "2 at 2.84, 2 at 2.97, 2 at 3.04", "Lu": "2 at 2.94, 1 at 3.06"}, "neighbours' mean Bader charges": {"Al": -0.36, "Lu": 1.31}}, {"part": "Al on Lu's site", "site's depth under the top": 0.1, "neighbours": {"Al": "2 at 2.72, 2 at 2.76, 2 at 2.85, 1 at 2.99"}, "Bader charge": -0.06}], "the parts' distances from each other, from an antisite's lattice site": [2.94], "other atoms far off any site, with that distance": [["Al", 1.6], ["Al", 1.14]], "structure": {"elements, in order": "Al24Lu8Al36Lu11", "positions": [[-16.1783, 9.3405, 6.5], [-13.2368, 9.3405, 6.5], [-14.7075, 6.7931, 6.5], [-7.3538, 7.6423, 8.9017], [-4.4123, 7.6423, 8.9017], [-5.883, 5.0948, 8.9017], [-13.2368, 4.2457, 6.5], [-10.2953, 4.2457, 6.5], [-11.766, 1.6983, 6.5], [-4.4123, 2.5474, 8.9017], [-1.4708, 2.5474, 8.9017], [-2.9415, 0.0, 8.9017], [-10.2953, 9.3405, 6.5], [-7.3538, 9.3405, 6.5], [-8.8245, 6.7931, 6.5], [-13.2368, 7.6423, 8.9017], [-10.2953, 7.6423, 8.9017], [-11.766, 5.0948, 8.9017], [-7.3538, 4.2457, 6.5], [-4.4123, 4.2457, 6.5], [-5.883, 1.6983, 6.5], [-10.2953, 2.5474, 8.9017], [-7.3538, 2.5474, 8.9017], [-8.8245, 0.0, 8.9017], [-5.883, 6.7931, 6.5], [-8.8245, 5.0948, 8.9017], [-2.9415, 1.6983, 6.5], [-5.883, 0.0, 8.9017], [-11.766, 6.7931, 6.5], [-2.9415, 5.0948, 8.9017], [-8.8245, 1.6983, 6.5], [0.0, 0.0, 8.9017], [-4.4196, 5.9389, 11.3576], [-7.3545, 5.9339, 11.3459], [-5.8716, 8.4592, 11.3033], [-16.127, 9.3321, 13.7964], [-13.2882, 9.3322, 13.7964], [-14.7076, 6.8106, 13.8027], [-8.8246, 4.6594, 16.0515], [-16.0379, 7.6789, 16.2319], [-5.9914, 4.92, 16.1779], [-1.4845, 0.8792, 11.2875], [-4.3986, 0.8791, 11.2876], [-2.9415, 3.387, 11.3496], [-13.21, 4.2351, 13.7695], [-10.3342, 4.2398, 13.774], [-11.7522, 1.7424, 13.7797], [-4.6544, 2.6153, 16.2422], [-12.9948, 2.6153, 16.2421], [-8.8246, 10.9672, 17.0095], [-10.2947, 5.9339, 11.3459], [-13.2295, 5.9389, 11.3577], [-11.7775, 8.4592, 11.3034], [-10.5044, 9.476, 13.5121], [-7.1447, 9.476, 13.512], [-8.8246, 6.5827, 13.767], [-13.3774, 7.6788, 16.2319], [-8.8246, 8.7618, 15.3992], [-11.6579, 4.9201, 16.1781], [-7.3276, 0.8343, 11.3373], [-10.3215, 0.8343, 11.3372], [-8.8246, 3.417, 11.3189], [-7.315, 4.2398, 13.774], [-4.4392, 4.235, 13.7696], [-5.897, 1.7423, 13.7798], [-10.3198, 2.3878, 16.1847], [-7.3295, 2.3877, 16.1847], [-14.7077, 10.1561, 16.261], [-14.7075, 8.4849, 11.3399], [-5.9068, 6.8443, 13.8355], [-11.7654, 3.3984, 11.3199], [-2.9416, 1.6637, 13.8256], [-5.7262, -0.1119, 16.1402], [-8.8245, 8.4877, 11.3391], [-11.7424, 6.8443, 13.8356], [-2.9417, 5.0422, 16.2018], [-5.8837, 3.3984, 11.3199], [-8.8246, 1.7117, 13.6909], [-0.1571, -0.1118, 16.14]]}}}, {"form": 2, "energy, eV": {"r²SCAN": 0.07, "PBEsol": 0.0, "RPBE": 0.04}, "in r²SCAN": {"parts": [{"part": "Lu vacancy", "site's depth under the top": 0.1}]}}, {"form": 3, "energy, eV": {"r²SCAN": 0.13, "PBEsol": 0.13, "RPBE": 0.11}, "in r²SCAN": {"parts": [{"part": "Al vacancy", "site's depth under the top": 0.0}, {"part": "Al on Lu's site", "site's depth under the top": 0.1}], "the parts' distances from each other, from an antisite's lattice site": [5.15]}}], "hops, with energies likewise": [], "directions": {"in any direction": "The search found no route that advances without end."}, "in a cell of 60 sites, which isn't used": {"effective formation energy, eV": {"r²SCAN": 1.28, "PBEsol": 1.3, "RPBE": 1.17}, "migration barrier, eV": {}}, "for reference, copper's vacancy on (111), calculated alike": {"migration barrier, eV": {"r²SCAN": 0.74, "PBEsol": 0.75, "RPBE": 0.63}, "activation energy, with its formation, eV": {"r²SCAN": 1.61, "PBEsol": 1.68, "RPBE": 1.35}}, "doubts": ["Some of these results are doubtful; see the notes after them."], "notes_on_the_results": {"doubts": ["In r²SCAN the Al adatom on (111) forms for under 0.15 eV, so in equilibrium this face wouldn't stay as it was cut."]}, "run_times": ["r²SCAN relaxation of the crystal, and its stresses in each functional, in the DFT code (4 atoms): 30 s on 16 vCPUs (AMD EPYC).", "r²SCAN relaxation of the clean face in the DFT code (20 atoms): 45 s on 16 vCPUs (Intel Xeon).", "r²SCAN relaxation (60 atoms): 16 s on one H100.", "r²SCAN single point, with a search for lower electronic states, in the DFT code, 5 runs (60 to 80 atoms): 15 to 24 s each on one H100.", "PBEsol single point, with a search for lower electronic states, in the DFT code, 5 runs (59 to 80 atoms): 52 to 104 s each on 16 vCPUs (AMD EPYC, Intel Xeon 6975P-C).", "RPBE single point, with a search for lower electronic states, in the DFT code, 5 runs (59 to 80 atoms): 48 to 197 s each on 16 vCPUs (AMD EPYC, AMD EPYC 9755, Intel Xeon).", "r²SCAN vibrations in the DFT code, 2 runs (60 to 80 atoms): 297 to 495 s each on 16 vCPUs (AMD EPYC).", "search for forms and paths on a learned potential, 3 runs (59 to 79 atoms): 161 to 235 s each on 16 vCPUs (AMD EPYC).", "r²SCAN single points on proposed structures in the DFT code (59 atoms): 63 s on 16 vCPUs (AMD EPYC).", "r²SCAN relaxation, 10 runs (59 to 80 atoms): 29 to 129 s each on 16 vCPUs (AMD EPYC, AMD EPYC 9755, Intel Xeon).", "r²SCAN single point, with a search for lower electronic states, in the DFT code, 3 runs (59 atoms): 84 to 194 s each on 16 vCPUs (AMD EPYC, AMD EPYC 9755, Intel Xeon 6975P-C).", "r²SCAN vibrations, for some of the atoms, in the DFT code, 2 runs (59 atoms): 1,118 to 2,456 s each on 16 vCPUs (Intel Xeon).", "r²SCAN single points on proposed structures in the DFT code (79 atoms): 17 s on one H100.", "PBEsol single point, with a search for lower electronic states, in the DFT code, 3 runs (79 atoms): 13 to 17 s each on one H100.", "RPBE single point, with a search for lower electronic states, in the DFT code, 3 runs (79 atoms): 13 to 17 s each on one H100.", "r²SCAN vibrations, for some of the atoms, in the DFT code, 2 runs (79 atoms): 102 to 110 s each on one H100."]}